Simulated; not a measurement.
{"formula": "Hg2TlF", "space_group": "Pmmn", "property": "refractive index and optical absorption", "method": {"name": "r²SCAN+rVV10 by independent particles, moved to HSE06's gap, without excitons, local fields, phonons or spin–orbit coupling", "program": "dft", "known_error": "In our tests on 54 crystals with direct gaps over 1.2 eV, it missed the refractive index measured below the gap by 3% on average, while Abbe numbers were about a quarter too high, and absorption near the edge was often only half the measured."}, "notes": ["If p, d or f levels of Hg and Tl form a band edge, spin–orbit coupling mixes them, which can shrink the spread between polarisations.", "In our tests on five halides of Tl or Pb, HSE06's gap with the coupling was 0.4 to 1.0 eV narrower than the measured one.", "Coordinates of k are in the reciprocal axes of the conventional cell."], "caution": "Some of these results are doubtful; see the notes after them.", "structure": {"origin_choice": 2, "cell": {"a": 3.518, "b": 3.647, "c": 15.439}, "sites": [["Hg", "2a", 0.25, 0.25, 0.0684], ["Hg", "2a", 0.25, 0.25, 0.798], ["Tl", "2b", 0.25, 0.75, 0.6049], ["F", "2b", 0.25, 0.75, 0.4457]], "relaxed_in": "r²SCAN+rVV10", "starting_structure": "a calculated one from the Alexandria database"}, "values": {"refractive_index_at_long_wavelengths": 3.59, "electronic_permittivity": 12.9, "refractive_index_at_589_nm": 4.2, "refractive_index_at_589_nm_by_polarisation": {"along a": 3.31, "along b": 4.44, "along c": 4.76}, "birefringence_at_long_wavelengths": 0.462, "birefringence_at_589_nm": 1.449, "abbe_number": null, "onset_of_direct_absorption_at_1_per_μm_eV": 1.07, "onset_above_band_gap_eV": 0.86, "onset_of_direct_absorption_at_10_per_μm_eV": 1.35, "direct_absorption_at_589_nm_per_μm": 23, "efficiency_of_an_ideal_solar_cell_0.5_μm_thick_by_direct_absorption_percent": 0.9}, "ground_state": {"method": "r²SCAN+rVV10", "program": "dft", "energy_above_hull_meV_per_atom": 54, "magnetic_order": "none"}, "notes_on_the_results": {"notes": ["Every transition is moved up by 0.10 eV, which makes the least direct gap 1.06 eV, as in HSE06. The band gap in HSE06 is 0.21 eV, and without phonons nothing is absorbed between the two.", "The transition across r²SCAN+rVV10's least direct gap, at a point near k = (0.42, 0.01, 0.5), is allowed: its Kane energy 2|p|²/m is 2.65 eV, as a mean over polarisations (7.9 along a, 0.00 along b and 0.00 along c).", "Some polarisation reaches 1 per μm at 1.06 eV, and at 1.87 eV all of them do, a spread of 0.81 eV. By axis, it is first reached at 1.06 eV along a, 1.30 eV along b and 1.87 eV along c.", "Up to 8 eV, the mean ε₂, smoothed by 0.1 eV, has peaks of 9.5 at 1.5 eV and 22 at 2.9 eV.", "Light of 589 nm lies above the direct gap, so the index there is the real part of a complex one, which we haven't tested and which can change fast with the wavelength. The mean index rises by 0.4108 from 656 to 486 nm, for an Abbe number of 7.8, which doesn't count, since the crystal absorbs at or near those wavelengths.", "Sunlight (AM1.5G) offers 69.0 mA/cm² above the band gap of 0.21 eV, of which a film 500 nm thick on a mirror, with no reflection at its front, absorbs 44.7 by direct transitions. With only the radiative loss of a perfect absorber with that gap, a film's efficiency would be 0.9%. With so indirect a gap a real film also absorbs with a phonon's help, as silicon does, and could be far more efficient.", "Spin–orbit coupling, which is left out, narrows the least direct gap by 0.10 eV, and may move the onsets by as much. A solar cell's efficiency could be far from this one.", "The onsets share the error of HSE06's gap. In our tests on 27 semiconductors to which it gave under 1 eV, HSE06 missed the measured gap by 0.2 eV on average.", "The remaining notes are on the crystal's structure and ground state.", "The crystal's strongest bonds, judged by their lengths, formed layers before its relaxation, and now form a three-dimensional network.", "In r²SCAN+rVV10, a gap as narrow as this crystal's is often half the real one, or less."]}, "run_times": {"this_property": ["HSE06 single point with band energies (8 atoms, 96 k-points, bands at 5 k-points): 52 s on 16 vCPUs (Intel Xeon).", "r²SCAN+rVV10 single point with independent-particle optics (8 atoms, 160 k-points, 80-point k-mesh for the optics, 97 bands, k·p interpolation between the k-points): 75 s on 4 vCPUs (Intel Xeon).", "r²SCAN+rVV10 single point with independent-particle optics (8 atoms, 160 k-points, 1 k-point for the optics, 13 empty bands): 32 s on 4 vCPUs (Intel Xeon).", "Together these used 21 vCPU-minutes."]}}